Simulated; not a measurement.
{"formula": "ZnInON", "space_group": "Pmc2_1", "property": "Seebeck coefficient against doping and temperature", "of": {"carriers": "electrons"}, "method": {"name": "Boltzmann equation at a constant relaxation time, on r²SCAN's bands with spin–orbit coupling", "program": "The DFT code and BoltzTraP2 26.3.1", "known_error": "In our tests on 18 doped crystals with gaps under 1 eV in r²SCAN, it missed 76 measured coefficients by 24 μV/K in the median, and nine in ten by under 100."}, "notes": ["BoltzTraP2 interpolated the bands from 386 k-points that symmetry leaves distinct, and misses further points near the edges by about 1 meV.", "The undoped values hang on the gap, and the coefficient above all on the assumption that electrons and holes have the same relaxation time.", "Each mass is that of one parabolic band with as many electrons and the same conductivity or Seebeck coefficient. Those are of the electrons alone, and count the undoped crystal's own among them.", "The values without an axis are for grains of all orientations side by side.", "While one sign of carrier conducts, the coefficient depends on how the relaxation time changes with energy, and not on its length. The second set of values has scattering in proportion to the density of states, which in doped crystals missed measurements by more, nearly always falling short, and sometimes had the wrong sign.", "Doping only moves the Fermi level in the static crystal's bands, which is crude at 10²¹ per cm³. Phonon drag and polarons are left out, and whether the crystal can be so doped or so heated isn't calculated.", "The remaining notes are on the crystal's structure and ground state.", "The gap of an oxide of Zn, Cd, In or tetravalent Sn in r²SCAN is often half the real one."], "caution": "Some of these results are doubtful; see the notes after them.", "structure": {"cell": {"a": 3.453, "b": 5.809, "c": 5.452}, "sites": [["Zn", "2a", 0, 0.1772, 0], ["In", "2b", 0.5, 0.332, 0.4863], ["O", "2a", 0, 0.1568, 0.619], ["N", "2b", 0.5, 0.3168, 0.0973]], "relaxed_in": "r²SCAN", "starting_structure": "a calculated one from the Open Quantum Materials Database"}, "values": {"net_doping_per_cm3": [1e+18, 1e+19, 1e+20, 1e+21], "seebeck_coefficient_microvolt_per_K": {"300 K": [-156, -55, null, null], "600 K": [-123, -105, null, null], "900 K": [-91, -108, null, null]}, "seebeck_coefficient_with_scattering_by_density_of_states_microvolt_per_K": {"300 K": [-96, -14, null, null], "600 K": [-98, -40, null, null], "900 K": [-73, -55, null, null]}, "seebeck_coefficient_by_axis_microvolt_per_K": {"a": {"300 K": [-150, -52, null, null], "600 K": [-52, -95, null, null], "900 K": [-4, -62, null, null]}, "b": {"300 K": [-158, -55, null, null], "600 K": [-168, -107, null, null], "900 K": [-144, -130, null, null]}, "c": {"300 K": [-163, -59, null, null], "600 K": [-165, -112, null, null], "900 K": [-145, -134, null, null]}}, "conductivity_over_relaxation_time_1e18_per_ohm_m_s": {"300 K": [0.35, 2.4, null, null], "600 K": [0.88, 2.3, null, null], "900 K": [2.2, 2.9, null, null]}, "conductivity_over_relaxation_time_by_axis_1e18_per_ohm_m_s": {"a": {"300 K": [0.39, 2.4, null, null], "600 K": [1.0, 2.3, null, null], "900 K": [2.5, 3.0, null, null]}, "b": {"300 K": [0.36, 2.5, null, null], "600 K": [0.86, 2.4, null, null], "900 K": [2.1, 2.9, null, null]}, "c": {"300 K": [0.31, 2.3, null, null], "600 K": [0.78, 2.2, null, null], "900 K": [2.0, 2.8, null, null]}}, "undoped_seebeck_coefficient_microvolt_per_K": {"300 K": -219, "600 K": -114, "900 K": -88}, "undoped_seebeck_coefficient_with_scattering_by_density_of_states_microvolt_per_K": {"300 K": -236, "600 K": -108, "900 K": -76}, "undoped_seebeck_coefficient_by_axis_microvolt_per_K": {"a": {"300 K": -116, "600 K": -22, "900 K": 5}, "b": {"300 K": -299, "600 K": -176, "900 K": -145}, "c": {"300 K": -281, "600 K": -169, "900 K": -145}}, "undoped_conductivity_over_relaxation_time_1e18_per_ohm_m_s": {"300 K": 0.06, "600 K": 0.78, "900 K": 2.2}, "undoped_conductivity_over_relaxation_time_by_axis_1e18_per_ohm_m_s": {"a": {"300 K": 0.075, "600 K": 0.92, "900 K": 2.5}, "b": {"300 K": 0.057, "600 K": 0.75, "900 K": 2.1}, "c": {"300 K": 0.049, "600 K": 0.68, "900 K": 2.0}}, "undoped_carriers_of_each_sign_per_cm3": {"300 K": 1.4e+17, "600 K": 2.6e+18, "900 K": 9.5e+18}, "fermi_level_above_the_conduction_band_bottom_eV": {"300 K": [0.04, 0.19, null, null], "600 K": [0.07, 0.18, null, null], "900 K": [0.14, 0.19, null, null]}, "conductivity_mass_in_electron_masses": {"300 K": [0.08, 0.12, null, null], "600 K": [0.11, 0.13, null, null], "900 K": [0.14, 0.15, null, null]}, "seebeck_mass_in_electron_masses": {"300 K": [0.066, 0.087, null, null], "600 K": [0.08, 0.093, null, null], "900 K": [0.1, 0.11, null, null]}, "highest_power_factor_over_relaxation_time_1e10_W_per_m_K2_s": {"300 K": 0.89, "600 K": 2.6, "900 K": 5.1}, "doping_at_that_power_factor_per_cm3": {"300 K": 2e+18, "600 K": 2e+19, "900 K": 6e+19}, "seebeck_coefficient_at_that_power_factor_microvolt_per_K": {"300 K": -125, "600 K": -90, "900 K": -77}, "with_a_coefficient_of_at_least_100_microvolt_per_K": {"highest_power_factor_over_relaxation_time_1e10_W_per_m_K2_s": {"600 K": 2.5, "900 K": 4.7}, "doping_at_that_power_factor_per_cm3": {"600 K": 1e+19, "900 K": 3e+19}, "seebeck_coefficient_at_that_power_factor_microvolt_per_K": {"600 K": -101, "900 K": -100}}, "gap_of_these_bands_eV": 0.2}, "ground_state": {"method": "r²SCAN", "program": "dft", "energy_above_hull_meV_per_atom": 51, "magnetic_order": "none"}, "notes_on_the_results": {"notes": ["The undoped crystal's own electrons and holes change the coefficient by 10 μV/K or more up to 10¹⁸ per cm³ at 600 K and up to 10¹⁹ at 900 K, and the second set's often at heavier doping and lower temperature too. Those values hang on the gap, and on giving electrons and holes the same relaxation time. r²SCAN usually makes a gap too narrow. HSE06 gives these bands a gap of 1.10 eV.", "The bands have a gap of 0.20 eV, against a gap of 0.20 eV without spin–orbit coupling.", "Within 0.3 eV of their bottom, the conduction bands have minima at Γ (one valley).", "A null Seebeck coefficient at one doping is where the Fermi level would lie over 0.5 eV beyond the gap, which wasn't calculated.", "The highest power factor is sought among the dopings of 10¹⁷ to 10²¹ per cm³ that give the coefficient the carriers' own sign, and leave the Fermi level within 0.5 eV of the gap. At 600 and 900 K its coefficient is under 100 μV/K in size, so the carriers' own conduction of heat would leave a poor thermoelectric."]}, "run_times": {"this_property": ["r²SCAN+SOC single point with band energies, 4 runs (8 atoms, 168 k-points): from 6 s (bands at 25 k-points) to 46 s (bands at 203 k-points) on 16 vCPUs, summing to 70 s.", "BoltzTraP2, band interpolation and Boltzmann transport (8 atoms, 12 bands, 386 irreducible k-points): 25 s on 4 vCPUs (Intel Xeon).", "BoltzTraP2, band interpolation and search for valleys (8 atoms, 12 bands, 386 irreducible k-points): 28 s on 4 vCPUs (Intel Xeon).", "Together these used 22 vCPU-minutes."]}}